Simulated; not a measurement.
{"formula": "Ni2FeTaO6", "space_group": "R3", "property": "relaxed structure and formation energy", "method": {"name": "r²SCAN+U (U = 2.4 eV on Ni and 2.5 eV on Fe)", "program": "dft", "known_error": "On oxides and halides with a U in our tests, it missed measured formation enthalpies by 0.03 eV per atom and volumes by 1% on average. Its competing phases and elements may have used any of our builds. Put on one zero, their energies agreed within 0.13 meV per atom in nine of ten, but about one magnetic run in fifty ended in another state."}, "notes": ["A learned potential took the relaxation's first steps, and DFT finished it. No distortion of lower symmetry was looked for, except any that an order of spins or orbitals brings, so the crystal may be unstable against one.", "The values with spin–orbit coupling rest on a further run, with no atom moved and the spins started along c. All the others leave it out.", "The hull is built from a list of measured and predicted phases of these elements, in the same method. Most of those were relaxed by a learned potential and then loosely by DFT, which in a few left the potential's cell as it was.", "The energies of the metals with a U, and of O₂, F₂ and Cl₂, each have a shift that is fitted to measured formation enthalpies.", "A label such as Ni1 counts that element's sites, in the structure's order.", "The formation energy is relative to Ni's fitted energy, Fe's fitted energy, bcc Ta and O₂'s fitted energy.", "Our list of phases has no other structure of this formula, so none was compared.", "Its gap is called direct or indirect in the zone of the magnetic cell, which is twice as large as the crystal's primitive cell and folds its bands.", "In our tests on oxides, the gap in r²SCAN with a U missed measured ones by 0.5 eV on average, and was about as often too wide as too narrow.", "r²SCAN+U can choose the wrong magnetic order, or give one to a crystal that really has none."], "values": {"formation_energy_eV_per_atom": -2.032, "energy_above_hull_meV_per_atom": 32, "band_gap_eV": 2.61, "gap_is_direct": false, "least_direct_gap_eV": 2.62, "density_g_per_cm3": 7.14, "volume_Å3_per_atom": 10.47, "magnetic_order": "antiferromagnetic", "kind_of_order_is_decided_in_this_method": true, "net_moment_μB_per_formula_unit": 0.0, "formation_energy_with_spin_orbit_eV_per_atom": -2.03, "band_gap_with_spin_orbit_eV": 2.58, "dimensions_of_bonding": 3, "is_polar": true, "nearest_neighbours_Å": {"Ta–O": 1.92, "Fe–O": 1.94, "Ni–O": 2.03}, "neighbours": {"Ni1": "6 O (3 at 2.05 and 3 at 2.11 Å) [NiO₆ octahedron, angles 79 to 101°]", "Ni2": "6 O (3 at 2.03 and 3 at 2.12 Å) [NiO₆ octahedron, angles 80 to 102°]", "Fe": "6 O (3 at 1.94 and 3 at 2.16 Å) [FeO₆ octahedron, uneven bonds, angles 79 to 101°]", "Ta": "6 O (3 at 1.92 and 3 at 2.09 Å) [TaO₆ octahedron, angles 80 to 100°]", "O1": "1 Ta at 1.92 Å, 2 Ni at 2.05 and 2.12 Å and 1 Fe at 2.16 Å", "O2": "1 Fe at 1.94 Å, 2 Ni at 2.03 and 2.11 Å and 1 Ta at 2.09 Å"}, "shortest_distances_of_other_pairs_Å": {"Ni–Ta": 2.83, "Ni–Fe": 2.89, "Fe–Ta": 3.72, "Ni–Ni": 3.75}, "lowest_mixture_of_other_formulas": [{"formula": "NiTa2O6", "space_group": "P4_2/mnm", "share_of_atoms": 0.45, "formation_energy_eV_per_atom": -2.794, "structure_is_from": "the Materials Project"}, {"formula": "NiFe2O4", "space_group": "Imma", "share_of_atoms": 0.35, "formation_energy_eV_per_atom": -1.598, "structure_is_from": "the Materials Project"}, {"formula": "NiO", "space_group": "Fm-3m", "share_of_atoms": 0.2, "formation_energy_eV_per_atom": -1.234, "structure_is_from": "the Materials Project"}], "energy_above_that_mixture_meV_per_atom": 32}, "structure": {"cell": {"a": 5.096, "c": 13.963}, "sites": [["Ni", "3a", 0, 0, 0], ["Ni", "3a", 0, 0, 0.4995], ["Fe", "3a", 0, 0, 0.7064], ["Ta", "3a", 0, 0, 0.2026], ["O", "9b", 0.032, 0.347, 0.2675], ["O", "9b", 0.0367, 0.6797, 0.769]], "relaxed_in": "r²SCAN+U (U = 2.4 eV on Ni and 2.5 eV on Fe)", "before_relaxation": {"source": "a calculated one from the Alexandria database", "space_group": "R3", "cell": {"a": 5.151, "c": 14.055}, "sites": [["Ni", "3a", 0, 0, 0], ["Ni", "3a", 0, 0, 0.498], ["Fe", "3a", 0, 0, 0.7047], ["Ta", "3a", 0, 0, 0.2025], ["O", "9b", 0.034, 0.347, 0.2687], ["O", "9b", 0.0396, 0.683, 0.7701]]}}, "notes_on_the_results": {"notes": ["Through its 6 O, Ni1 shares a face with 1 Ta, edges with 3 Fe, and corners with 6 Ni (Ni–O–Ni 128 to 130°) and 3 Ta. Through its 6 O, Ni2 shares a face with 1 Fe, edges with 3 Ta, and corners with 6 Ni (Ni–O–Ni 128 to 130°) and 3 Fe. Through its 6 O, Fe shares a face with 1 Ni, edges with 3 Ni, and corners with 3 Ni and 6 Ta. Through its 6 O, Ta shares a face with 1 Ni, edges with 3 Ni, and corners with 3 Ni and 6 Fe.", "Occupations of the d shells' natural orbitals, out of 1 for each spin, with U = 2.5 eV on Fe and 2.4 eV on Ni: Ni1, majority 1.00 × 3, 0.99 × 2 and minority 0.99 × 3, 0.15 × 2; Ni2, majority 1.00 × 2, 0.99 × 3 and minority 0.99 × 3, 0.15 × 2; Fe, majority 1.00 × 3, 0.99 × 2 and minority 0.25 × 2, 0.10 × 2, 0.09."]}, "run_times": {"relaxation_and_ground_state": ["The learned potential PET-OMat, first guess at the structure, which DFT may not use (10 atoms): 12 s on 4 vCPUs (Intel Xeon).", "r²SCAN+U single point, 19 runs: from 7 s (10 atoms, 4×4×4 k-mesh, light settings) to 34 s (20 atoms, 32 k-points, spin-polarised, light settings) on 4 vCPUs (AMD EPYC), summing to 6.4 min.", "r²SCAN+U single point, 2 runs (spin-polarised): 17 s (20 atoms, 242 k-points) and 32 s (10 atoms, 432 k-points) on 16 vCPUs.", "r²SCAN+U relaxation, 3 runs (spin-polarised): from 10 s (20 atoms, 49 k-points, 6 steps) to 12 s (10 atoms, 98 k-points, 7 steps) on 16 vCPUs (AMD EPYC), summing to 34 s.", "r²SCAN+U single point with band energies, 3 runs (20 atoms, 242 k-points, spin-polarised): from 17 s (bands at 30 k-points) to 26 s (bands at 48 k-points) on 16 vCPUs (AMD EPYC), summing to 67 s.", "r²SCAN+U single point with band energies (20 atoms, 32 k-points, bands at 12 k-points, spin-polarised): 22 s on 4 vCPUs (AMD EPYC).", "r²SCAN+U+SOC single point with band energies (20 atoms, 32 k-points, bands at 12 k-points): 98 s on 16 vCPUs (AMD EPYC).", "Together these used 94 vCPU-minutes."]}}